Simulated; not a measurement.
{"formula": "LiBC", "space_group": "P6_3/mmc", "property": "orbital make-up of the electronic states", "method": {"name": "r²SCAN, with Löwdin's projections of the states", "program": "our DFT code", "known_error": "In our tests on 61 crystals, our DFT code and VASP agreed within 0.05 eV on a centre and 1 point on a share nine times in ten, but another choice of orbitals often changes a share by 10 to 60% of itself, and typically moves a centre by 0.1 eV, or by 0.3 for an early metal's d and 0.7 for a metal's p."}, "notes": ["Our DFT code projects the states on free atoms' orbitals, made orthogonal by Löwdin's method, and our own script averages over energy, so counts and shares are approximate.", "A shell's centre is the mean energy of the middle 80% of its filled states, over all its element's atoms, and its marks are the means around their 10% and 90% points. Its count includes its share of the bonds, so a formally empty shell has one too.", "Energies are from the valence-band top, and states are counted down to −17 eV. A shell may have gaps between its marks, so its centre is a mean and needn't be a level. Weight in a distant band can pull a mark far out, and the centre too.", "The shares of the highest filled and the lowest empty state are means over any states that are degenerate with them. Those within 0.3 eV can differ, since a flatter band nearby can outweigh that state.", "The rest of the states lies in shells that aren't named, such as most elements' outer s, or in no orbital, as between the atoms. Most metals' empty p shells aren't projected on, so their neighbours' counts and shares take in part of that weight."], "structure": {"cell": {"a": 2.74, "c": 7.003}, "sites": [["Li", "2a", 0, 0, 0], ["B", "2c", "1/3", "2/3", 0.25], ["C", "2d", "1/3", "2/3", 0.75]], "relaxed_in": "r²SCAN", "starting_structure": "a calculated one from the Materials Project"}, "values": {"filled_shells": {"B 2p": {"electrons_per_atom": 2.4, "centre_eV": null, "lower_mark_eV": null, "upper_mark_eV": -1.6}, "C 2p": {"electrons_per_atom": 3.6, "centre_eV": -3.96, "lower_mark_eV": -8.0, "upper_mark_eV": -1.0}}, "shares_within_0.3_eV_of_the_valence_band_top_percent": {"C 2p": 72, "B 2p": 27, "the rest": 2}, "shares_within_0.3_eV_of_the_conduction_band_bottom_percent": {"B 2p": 87, "C 2p": 5, "the rest": 9}, "shares_of_the_highest_filled_state_percent": {"C 2p": 68, "B 2p": 31}, "shares_of_the_lowest_empty_state_percent": {"B 2p": 92, "the rest": 8}}, "ground_state": {"method": "r²SCAN", "program": "our DFT code", "energy_above_hull_meV_per_atom": 0, "magnetic_order": "none"}, "notes_on_the_results": {"notes": ["Part of B 2p lies far down, among the s bands, which pull its lower mark down to −12.5 eV, and can pull its centre too, which comes out at −5.42 eV, so neither is given as a value.", "The remaining notes are on the crystal's structure and ground state.", "At its size, the gap in r²SCAN is typically 20 to 40% too narrow, by our tests, and can be under half the real one."]}, "run_times": {"this_property": ["Our DFT code, r²SCAN single point with density of states (6 atoms, 484 k-points, 4,232-point k-mesh for the density of states): 5 s on 4 vCPUs (AMD EPYC)."]}}